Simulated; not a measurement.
{"formula": "Zr6Au5In", "space_group": "Immm", "property": "magnetic ground state among collinear orders", "method": {"name": "r²SCAN", "program": "dft", "known_error": "On metals with no moment on V to Ni or in an f shell in our tests, it told rightly whether a magnet has a net moment or is an antiferromagnet in 4 of 7, gave moments to 7 of 18 that have no magnetic order, and made weak magnets' moments several times too large. Its competing phases and elements may have used any of our builds. Put on one zero, their energies agreed within 0.13 meV per atom in nine of ten, but about one magnetic run in fifty ended in another state."}, "notes": ["The moments are spins alone, and a site's is that within a sphere whose radius is about 0.4 of its atom's shortest bond.", "A label such as Zr1 counts that element's sites, in the structure's order.", "The values with spin–orbit coupling rest on a further run, with no atom moved and the spins started along c. All the others leave it out."], "caution": "Some of these results are doubtful; see the notes after them.", "structure": {"cell": {"a": 4.404, "b": 8.268, "c": 13.181}, "sites": [["Zr", "4g", 0, 0.2375, 0], ["Zr", "8l", 0, 0.2567, 0.3304], ["Au", "2b", 0, 0.5, 0.5], ["Au", "4i", 0, 0, 0.1723], ["Au", "4j", 0.5, 0, 0.341], ["In", "2c", 0.5, 0.5, 0]], "relaxed_in": "r²SCAN", "starting_structure": "a calculated one from the Alexandria database"}, "values": {"magnetic_order": "antiferromagnetic", "kind_of_order_is_decided_in_this_method": false, "net_moment_μB_per_formula_unit": 0.0, "site_moments_μB": {"Zr1": [0.34, -0.34], "Zr2": [0.41, -0.41]}, "with_spin_orbit": {"sizes_of_spin_moments_μB": {"Zr": 0.35}}, "without_it_on_the_same_k_points": {"sizes_of_spin_moments_μB": {"Zr": 0.35}}, "list_of_orders": [{"order": "spins opposed in all of the Zr2–Zr2 pairs at 3.03 Å, none of the Zr1–Zr2 pairs at 3.11 Å and all of the Zr1–Zr1 pairs at 3.99 Å (0.3 μB on Zr)", "energy_meV_per_magnetic_atom": -3.2}, {"order": "spins opposed in none of the Zr2–Zr2 pairs at 3.03 Å, half of the Zr1–Zr2 pairs at 3.11 Å and none of the Zr1–Zr1 pairs at 3.99 Å", "energy_meV_per_magnetic_atom": -3.1}, {"order": "spins opposed in all of the Zr2–Zr2 pairs at 3.03 Å, none of the Zr1–Zr2 pairs at 3.11 Å and none of the Zr1–Zr1 pairs at 3.99 Å (0.3 μB on Zr)", "energy_meV_per_magnetic_atom": -1.1}, {"order": "the ground state's order (spins opposed in none of the Zr2–Zr2 pairs at 3.03 Å, none of the Zr1–Zr2 pairs at 3.11 Å and all of the Zr1–Zr1 pairs at 3.99 Å)", "energy_meV_per_magnetic_atom": -0.5}, {"order": "spins opposed in none of the Zr2–Zr2 pairs at 3.03 Å, all of the Zr1–Zr2 pairs at 3.11 Å and none of the Zr1–Zr1 pairs at 3.99 Å (0.2 μB on Zr)", "energy_meV_per_magnetic_atom": 0}]}, "ground_state": {"method": "r²SCAN", "program": "dft", "energy_above_hull_meV_per_atom": 65}, "notes_on_the_results": {"notes": ["By their coarse meshes of k-points, the list's energies can be several meV off.", "The magnetic order is undecided, since the lowest states are too close to rank with confidence. One of them has a net moment of 1.2 μB per formula unit, and the values are for another. Spins are parallel out to 3.14 Å, and opposed in all of the Zr1–Zr1 pairs at 3.93 Å and in all of the Zr2–Zr2 pairs at 4.02 Å. The spins form alternating (010) layers, 4.1 Å apart. DFT often gives a metal weak moments that the real one lacks, so this one's may not be real.", "This is the lowest state found from 27 collinear starts. The list's distances and energies, per Zr, are from rougher runs with fewer k-points, on the structure relaxed from parallel spins. With the two compared states relaxed and with the full k-points, this state lies 4.9 meV per Zr below the state that parallel spins led to. The order that is lowest in the list ends 1.4 meV per Zr above this one. Some spins of a parallel start turned over by themselves, so there is no relaxed parallel state to compare with. The list leaves out further states, from −0.6 up."]}}